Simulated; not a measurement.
{"formula": "CrB4", "space_group": "Pnnm", "property": "dilute substitutional solute", "of": {"solute": "Pt"}, "method": {"name": "r²SCAN supercell, relaxed in a fixed cell and corrected for its strain", "program": "dft", "known_error": "In pure non-magnetic metals, plain r²SCAN missed 22 measured heats of solution by 0.13 eV on average and up to 0.5, 32 changes of volume by 0.6 Å³ and up to 3.8, with transition metals' the worst, and 18 bindings with a vacancy by 0.07 eV and up to 0.2, and all three heats at saturation were 0.3 to 0.7 eV too high; no compound was checked."}, "notes": ["One atom of Pt took the place of one of Cr or B in a supercell of 80 atoms that repeats every 9.2 Å, and the atoms were relaxed in the fixed cell. Each of three unlike sites was calculated.", "An element's sites are numbered in the order in which the structure lists them."], "values": {"replaces": "Cr", "heat_of_solution_from_its_element_eV": 2.24, "chemical_potential_of_the_replaced_atom_for_that_heat_from_its_element_eV": -1.36, "heat_of_solution_at_saturation_eV": 2.67, "change_of_volume_Å3_per_solute_atom": 6.7}, "structure": {"cell": {"a": 4.705, "b": 5.445, "c": 2.846}, "sites": [["Cr", "2a", 0, 0, 0], ["B", "4g", 0.1632, 0.3684, 0], ["B", "4g", 0.2257, 0.6804, 0]], "relaxed_in": "r²SCAN", "starting_structure": "a calculated one from the Materials Project"}, "ground_state": {"method": "r²SCAN", "program": "dft", "energy_above_hull_meV_per_atom": 0, "magnetic_order": "none"}, "notes_on_the_results": {"notes": ["Its heat of solution on Cr is 2.24 eV, counted from fcc Pt (space group Fm-3m). That is for the growth of the host that favours the solute most, with a chemical potential, counted from the element at 0 K, of −1.36 eV for Cr, in equilibrium with elemental B. The heat would be 4.25 eV on B1 and 5.22 eV on B2, in the growth that favours each. So those differences needn't be site preferences. The Pt prefers the site of Cr to that of B1 by 2.16 eV where the host is grown poorest in Cr, and the site of Cr to that of B1 by 1.40 eV where it is poorest in B. At saturation the heat on Cr is 2.67 eV, with chemical potentials, counted from the elements at 0 K, of −0.43 eV for Pt and −1.36 eV for Cr, in equilibrium with elemental B and solid Pt₂B (structure by analogy). That heat depends on how stable solid Pt₂B really is, for which only a predicted structure was used. The higher the heat at saturation, the less dissolves.", "With the Pt on Cr, relaxing moves the nearest atoms: 12 B by 0.08 Å outwards. The Pt stays on the site, and as nearest neighbours has 12 B at 2.12 to 2.33 Å. By the cell's stress and the host's bulk modulus, each atom of Pt would swell the crystal by 6.7 Å³, or 92% of a mean atom's volume. For the fixed cell's strain, 0.05 eV has been taken off its energy there. For a large misfit, larger cells changed the heats by up to 0.2 eV in our three tests, and may change them by more. The Pt has next to no moment.", "On B1 the Pt would change the volume by +11.6 Å³, and has 5 B at 2.03 to 2.15 Å. On B2 it would change the volume by +16.3 Å³, and has 4 B at 1.97 to 2.08 Å and 1 Cr at 2.29 Å.", "No site between the atoms was calculated. Each cell was relaxed again after the Pt had been pushed 0.3 Å off its place, so that no symmetry could hold it. That gained no more than 0.02 eV. A lower form may still have been missed. Zero-point motion and the entropy of vibrations are left out."]}, "run_times": {"this_property": ["Choice of a supercell: 1 s on 16 vCPUs (Intel Xeon).", "r²SCAN single point, 9 runs: from 7 s (10 atoms, 2,048 k-points) to 3.5 min (80 atoms, 256 k-points) on 16 vCPUs (AMD EPYC), summing to 12 min.", "r²SCAN relaxation in a fixed cell, 9 runs (80 atoms, 3×3×3 k-mesh): from 24 s (5 steps) to 91 s (11 steps) on 16 vCPUs (AMD EPYC), summing to 7.6 min.", "Together these used 5.1 vCPU-hours.", "Its runs, timed or not, include those on the perfect crystal, but not any shared ones behind its elements' energies and its competing phases."]}}